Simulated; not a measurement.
{"formula": "ScMnCo2C", "space_group": "P4/mmm", "property": "magnetic moments under pressure", "method": {"name": "r²SCAN, from cells of slightly less and more volume with the shape and atoms relaxed, at 0 K", "program": "dft", "known_error": "In our tests of r²SCAN on three strongly magnetic metals, the net moment's fall with pressure was within 12% of the measured one in two of them, but three times too small in YFe₂, and in 29 crystals whose d ln m/d ln V was 1 or more, another meta-GGA found no magnetic order in half, and typically differed by a factor of two in the rest."}, "notes": ["The remaining notes are on the crystal's structure and ground state.", "r²SCAN puts the magnetic metals Cr, Fe and Co too low in energy beside many of their compounds, so one that has been made can seem unstable, most of all where that element is among its competing phases.", "r²SCAN can give a metal moments that are too large, or that the real one lacks, and can choose the wrong order."], "caution": "The crystal's structure or ground state is in some doubt; see the notes after the results.", "structure": {"cell": {"a": 3.894, "c": 3.864}, "sites": [["Sc", "1a", 0, 0, 0], ["Mn", "1c", 0.5, 0.5, 0], ["Co", "2e", 0, 0.5, 0.5], ["C", "1d", 0.5, 0.5, 0.5]], "relaxed_in": "r²SCAN", "starting_structure": "a calculated one from the Alexandria database"}, "values": {"log_moment_slope_with_log_volume": 2.37, "hydrostatic_bulk_modulus_GPa": 131}, "ground_state": {"method": "r²SCAN", "program": "dft", "energy_above_hull_meV_per_atom": 208, "magnetic_order": "antiferromagnetic"}, "notes_on_the_results": {"notes": ["With 2% less and more volume (steps of 0.02 in ln V), and the shape and atoms relaxed, in the same magnetic order, the pressure changes by +2.65 and −2.58 GPa, which is a bulk modulus of 131 GPa. Each 1% of volume changes a by 0.33% and c by 0.34%.", "The integral of the spin density's size, which is 1.17 μB per atom, changes by −5.13% when squeezed and by +4.35% when stretched, so d ln m/d ln V is 2.37.", "The remaining notes are on the crystal's structure and ground state.", "In its magnetic order, a distortion shifts atoms by up to 0.07 Å, which is averaged out in the structure that is given."]}, "run_times": {"this_property": ["r²SCAN relaxation in a fixed cell, 5 runs (10 atoms, 810 k-points, spin-polarised): from 16 s (4 steps) to 47 s (5 steps) on 16 vCPUs, summing to 2.5 min."]}}